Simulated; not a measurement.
{"material": "amorphous SiO₂/largely crystalline HfO₂ with an oxide layer of 75% Ag and 25% Mg", "family": "dipole layers between amorphous silica and largely crystalline hafnia", "design": {"dopant": "Mg", "codopant": "Ag", "share": 75}, "added_cations_1e14_per_cm2": {"Ag": 5.44, "Mg": 1.81}, "method": "Learned potentials made this structure. NEP89 quenched the two films, and PET-MAD relaxed them, and then, with every mass set to 25 u, melted the middle of the stack at 5000 K, held it at 3200 K for 4.5 ps, cooled it to 1400 K in 9 ps and then to 100 K, and relaxed it. r²SCAN at 500 eV (PAW, Γ point, dipole correction) then relaxed it for up to 12 steps, towards 0.12 eV/Å. Atoms tagged 0 stayed where the potentials put them, and those tagged 2 moved as one body. The undoped stacks' and crystalline oxides' values were calculated beforehand in the DFT code, with the same PAW files. A threshold shift is the vacuum step of a blank, which is the same stack with a layer of HfO₂, less this stack's.", "check_against_measurements": "This method missed its check: for six elements, differences between mean shifts were 0.32 V off, where 0.25 was allowed and predicting no change gives 0.44. That supports a large change's direction, and not its size. The other quantities are unchecked. No measured shift was compared for Ag.", "limits": "There is no silicon channel, gate metal or fixed charge, and the layer was put at the interface by hand. The potentials have no explicit long-range electrostatics. PET-MAD's energies favour large dipoles more than r²SCAN's do, so it probably exaggerates differences between layers. The slab's free faces can set its gap. The melt's height is fixed by an assumed volume for each oxide, which the added thickness mostly repeats.", "note": "This is one small glass. Its step scatters from glass to glass by 0.6 to 1.2 V, depending on the layer, so only the mean of many is a prediction. A state's shares are as the DFT code divides it among the atoms, and another division would give other shares.", "zero_of_the_shifts": "The blank only adds HfO₂ to HfO₂, which should shift nothing, yet its vacuum step lies 0.26 ± 0.05 V from that of the stack with no layer, for an unknown cause. So the zero of these shifts is unsure by about that much, and those from the blank were mostly more negative than the measured ones.", "threshold_shift_of_all_cells_V": {"mean": -0.831, "standard_error": 0.078, "cells": 123, "mean_from_the_stack_with_no_layer": -0.569}, "r2SCAN": {"vacuum_step_hafnia_less_silica_eV": -0.714, "slab_gap_eV": 2.867, "highest_filled_state_shares": {"O": 0.46, "Si": 0.01, "Hf": 0.02, "Ag": 0.51, "Mg": 0.01}, "lowest_empty_state_shares": {"O": 0.45, "Si": 0.06, "Hf": 0.03, "Ag": 0.43, "Mg": 0.02}, "threshold_shift_V": -0.966, "largest_force_left_eV_per_angstrom": 0.372, "dopants": {"Ag": {"effective_coordination_number": 2.92, "oxygen_bond_angstrom": 2.273, "share_of_its_oxygens_on_Si": 0.86, "share_of_its_oxygens_on_Hf": 0.29}, "Mg": {"effective_coordination_number": 3.89, "oxygen_bond_angstrom": 1.976, "share_of_its_oxygens_on_Si": 0.88, "share_of_its_oxygens_on_Hf": 0.38}}, "Si_O_Si_bridges": 41, "oxygens_on_one_Si": 14, "O_O_bonds": 0}, "structure_from_the_learned_potentials": {"cell_angstrom": [10.5, 10.5, 29.0], "elements": "O O Si O O Si O Si Si O O O Si O O O O O O O O O O Si O O O O O Si Si O Si Si O O O O Si O O O O Si Si O Si Si Si O O Si Si O Si O O O Si O O O Si O Si O O Si O O O Si O O Hf O O O Hf O Hf O O O O O O Hf O O Hf O O O O O Hf O Hf O Hf O Hf O Hf Hf O Hf Hf Hf O Hf O O Hf O O Hf O Hf O Hf O O O O O O O O Hf Hf O Hf O O O O Hf O Hf O O O Ag Ag Ag Mg O O Ag Ag O O O Ag Mg", "tags": "1011100100000111101111000110011001011110001000101000001011010010000110101212212112111221121111211222112222122221212121221122122111121112222112121111111111111", "positions_angstrom": [[7.094, 8.645, 11.821], [4.267, 9.809, 9.046], [0.755, 4.617, 10.675], [0.735, 3.134, 14.737], [1.197, 4.341, 12.207], [1.011, 0.326, 6.998], [6.202, 9.382, 7.125], [10.133, 9.75, 12.367], [4.406, 6.244, 7.467], [1.91, 1.123, 5.897], [3.037, 5.492, 7.858], [6.726, 3.792, 5.438], [10.164, 8.204, 6.886], [0.952, 6.217, 10.35], [0.521, 0.632, 12.192], [2.507, 2.22, 12.926], [9.678, 4.172, 10.645], [7.624, 4.59, 7.856], [3.184, 7.399, 12.718], [9.241, 9.84, 13.702], [2.736, 4.498, 14.373], [2.638, 0.897, 10.567], [8.337, 10.475, 8.116], [10.288, 6.881, 9.427], [7.386, 8.302, 9.164], [1.712, 3.887, 9.572], [9.255, 9.609, 10.982], [5.408, 3.419, 7.719], [9.9, 5.67, 8.421], [2.134, 0.88, 12.124], [6.97, 6.982, 16.164], [10.489, 1.35, 7.704], [3.357, 1.663, 6.424], [2.281, 8.579, 12.136], [8.288, 2.269, 6.784], [2.823, 10.036, 12.787], [4.539, 4.516, 16.359], [5.318, 5.217, 13.948], [8.139, 8.412, 10.636], [9.252, 4.658, 5.934], [2.946, 2.609, 7.705], [0.332, 9.541, 6.273], [7.275, 0.516, 15.411], [2.288, 4.052, 8.033], [7.985, 3.82, 6.466], [8.599, 2.178, 9.42], [8.338, 3.251, 10.581], [4.647, 9.438, 7.505], [2.761, 10.094, 9.588], [0.233, 6.815, 6.251], [1.908, 10.267, 8.223], [6.268, 4.406, 8.709], [8.918, 1.454, 8.022], [4.84, 5.424, 6.101], [5.772, 4.505, 15.322], [10.433, 8.205, 8.5], [2.355, 8.812, 10.509], [6.854, 3.984, 10.159], [7.622, 9.087, 7.779], [9.096, 7.099, 10.527], [4.16, 0.255, 6.651], [5.475, 5.844, 8.676], [1.73, 3.553, 13.518], [4.175, 7.852, 7.257], [10.364, 5.351, 6.889], [8.543, 8.26, 6.726], [1.026, 4.237, 7.032], [6.189, 1.545, 15.955], [4.667, 0.946, 15.928], [4.233, 2.712, 5.508], [7.985, 2.602, 12.004], [5.255, 3.833, 6.123], [0.175, 4.21, 19.894], [6.665, 0.775, 23.502], [9.611, 4.001, 18.175], [6.668, 4.274, 23.512], [1.414, 0.773, 23.503], [0.294, 9.58, 17.805], [2.709, 9.515, 23.134], [9.093, 2.494, 16.8], [6.536, 6.046, 19.417], [9.435, 2.522, 21.743], [5.537, 9.497, 17.852], [0.372, 0.712, 19.844], [3.612, 7.455, 15.826], [9.106, 7.774, 23.555], [6.713, 6.021, 21.55], [6.774, 2.705, 19.385], [5.579, 4.29, 19.922], [6.71, 9.524, 21.545], [1.515, 5.876, 19.311], [2.964, 0.738, 19.673], [3.024, 9.718, 17.69], [5.399, 7.748, 19.894], [6.714, 2.531, 21.548], [8.366, 9.974, 18.493], [1.994, 2.585, 19.518], [1.462, 6.019, 21.55], [2.712, 2.518, 23.136], [6.666, 7.776, 23.504], [6.723, 9.37, 19.442], [2.695, 7.543, 18.979], [7.961, 9.521, 23.129], [4.182, 9.517, 21.743], [0.048, 0.772, 22.029], [7.962, 2.52, 23.133], [5.746, 0.805, 19.82], [7.962, 6.021, 23.136], [2.71, 6.016, 23.138], [0.047, 7.771, 22.03], [3.855, 7.768, 23.561], [9.751, 0.964, 18.12], [3.86, 4.267, 23.562], [7.726, 4.556, 18.656], [5.296, 7.769, 22.033], [0.32, 7.871, 19.872], [4.184, 6.019, 21.75], [1.7, 9.541, 19.331], [1.413, 7.768, 23.506], [0.05, 4.272, 22.033], [1.87, 5.17, 17.378], [4.328, 0.746, 18.062], [9.106, 0.769, 23.554], [9.433, 9.523, 21.737], [8.396, 7.727, 16.498], [3.854, 0.763, 23.556], [1.464, 2.528, 21.549], [6.333, 2.975, 15.143], [0.74, 2.547, 17.941], [6.212, 1.94, 17.584], [4.114, 7.968, 17.591], [5.301, 4.271, 22.037], [2.742, 4.39, 19.764], [2.656, 3.793, 16.393], [3.314, 2.492, 17.805], [4.186, 2.521, 21.749], [1.46, 9.52, 21.547], [9.11, 4.27, 23.556], [5.296, 0.769, 22.03], [7.933, 7.588, 19.446], [9.5, 7.986, 18.249], [1.417, 4.271, 23.511], [8.689, 2.26, 19.275], [9.434, 6.022, 21.746], [4.394, 9.458, 14.808], [6.548, 4.067, 12.672], [7.322, 0.486, 12.27], [7.848, 9.242, 14.937], [0.7, 8.51, 12.509], [7.149, 5.371, 15.773], [9.682, 1.301, 14.834], [5.213, 7.941, 12.276], [5.996, 6.809, 17.51], [10.103, 6.036, 18.082], [6.388, 7.934, 15.019], [9.019, 4.003, 14.962], [3.656, 6.262, 14.271]]}, "structure_after_r2SCAN": {"cell_angstrom": [10.5, 10.5, 29.0], "elements": "O O Si O O Si O Si Si O O O Si O O O O O O O O O O Si O O O O O Si Si O Si Si O O O O Si O O O O Si Si O Si Si Si O O Si Si O Si O O O Si O O O Si O Si O O Si O O O Si O O Hf O O O Hf O Hf O O O O O O Hf O O Hf O O O O O Hf O Hf O Hf O Hf O Hf Hf O Hf Hf Hf O Hf O O Hf O O Hf O Hf O Hf O O O O O O O O Hf Hf O Hf O O O O Hf O Hf O O O Ag Ag Ag Mg O O Ag Ag O O O Ag Mg", "tags": "1011100100000111101111000110011001011110001000101000001011010010000110101212212112111221121111211222112222122221212121221122122111121112222112121111111111111", "positions_angstrom": [[7.122, 8.523, 11.876], [4.267, 9.809, 9.046], [0.721, 4.581, 10.642], [1.129, 2.769, 14.725], [1.06, 4.108, 12.141], [1.011, 0.326, 6.998], [6.202, 9.382, 7.125], [10.118, 9.76, 12.298], [4.406, 6.244, 7.467], [1.91, 1.123, 5.897], [3.037, 5.492, 7.858], [6.726, 3.792, 5.438], [10.164, 8.204, 6.886], [0.942, 6.188, 10.357], [0.554, 0.622, 12.121], [2.674, 2.177, 12.732], [9.633, 4.224, 10.547], [7.624, 4.59, 7.856], [3.116, 7.298, 12.491], [9.238, 9.858, 13.645], [2.614, 4.554, 14.153], [2.666, 0.875, 10.486], [8.337, 10.475, 8.116], [10.288, 6.881, 9.427], [7.386, 8.302, 9.164], [1.712, 3.875, 9.558], [9.201, 9.648, 10.943], [5.408, 3.419, 7.719], [9.9, 5.67, 8.421], [2.179, 0.828, 12.032], [6.719, 6.866, 15.79], [10.489, 1.35, 7.704], [3.357, 1.663, 6.424], [2.226, 8.515, 12.01], [8.288, 2.269, 6.784], [2.818, 9.949, 12.657], [4.404, 4.407, 16.09], [5.093, 5.2, 13.688], [8.129, 8.406, 10.647], [9.252, 4.658, 5.934], [2.946, 2.609, 7.705], [0.332, 9.541, 6.273], [6.814, 0.366, 14.916], [2.288, 4.052, 8.033], [7.985, 3.82, 6.466], [8.599, 2.178, 9.42], [8.365, 3.239, 10.606], [4.647, 9.438, 7.505], [2.757, 10.062, 9.554], [0.233, 6.815, 6.251], [1.908, 10.267, 8.223], [6.268, 4.406, 8.709], [8.918, 1.454, 8.022], [4.84, 5.424, 6.101], [5.591, 4.413, 15.006], [10.433, 8.205, 8.5], [2.279, 8.767, 10.391], [6.846, 3.963, 10.157], [7.622, 9.087, 7.779], [9.105, 7.11, 10.521], [4.16, 0.255, 6.651], [5.475, 5.844, 8.676], [1.812, 3.411, 13.384], [4.175, 7.852, 7.257], [10.364, 5.351, 6.889], [8.543, 8.26, 6.726], [1.026, 4.237, 7.032], [5.825, 1.46, 15.556], [4.279, 0.944, 15.61], [4.233, 2.712, 5.508], [8.024, 2.702, 12.048], [5.255, 3.833, 6.123], [-0.139, 4.178, 19.488], [6.345, 0.74, 23.107], [9.346, 3.98, 17.724], [6.348, 4.24, 23.117], [1.093, 0.738, 23.108], [0.025, 9.557, 17.394], [2.389, 9.48, 22.739], [8.877, 2.482, 16.321], [6.288, 5.99, 19.028], [9.115, 2.488, 21.348], [5.283, 9.466, 17.482], [0.044, 0.661, 19.466], [3.366, 7.425, 15.62], [8.786, 7.74, 23.16], [6.393, 5.986, 21.156], [6.485, 2.672, 18.975], [5.298, 4.255, 19.523], [6.39, 9.49, 21.15], [1.211, 5.834, 18.938], [2.65, 0.682, 19.338], [2.76, 9.656, 17.379], [5.106, 7.703, 19.477], [6.394, 2.496, 21.154], [8.091, 9.934, 18.094], [1.701, 2.555, 19.176], [1.141, 5.984, 21.156], [2.392, 2.484, 22.741], [6.345, 7.741, 23.109], [6.468, 9.327, 19.057], [2.39, 7.514, 18.701], [7.641, 9.486, 22.734], [3.861, 9.482, 21.348], [-0.273, 0.738, 21.634], [7.642, 2.486, 22.738], [5.456, 0.774, 19.432], [7.642, 5.987, 22.741], [2.39, 5.982, 22.743], [-0.273, 7.737, 21.635], [3.535, 7.734, 23.166], [9.471, 0.927, 17.733], [3.54, 4.232, 23.168], [7.467, 4.512, 18.279], [4.976, 7.734, 21.638], [-0.007, 7.852, 19.483], [3.864, 5.984, 21.355], [1.396, 9.498, 18.962], [1.093, 7.734, 23.111], [-0.27, 4.237, 21.638], [1.596, 5.102, 17.045], [4.038, 0.689, 17.742], [8.786, 0.734, 23.159], [9.113, 9.488, 21.342], [8.118, 7.68, 16.104], [3.534, 0.729, 23.161], [1.144, 2.494, 21.154], [6.009, 2.859, 14.688], [0.465, 2.484, 17.59], [5.977, 1.855, 17.166], [3.872, 7.921, 17.376], [4.981, 4.236, 21.642], [2.433, 4.364, 19.448], [2.491, 3.719, 16.135], [3.12, 2.481, 17.593], [3.866, 2.487, 21.354], [1.14, 9.485, 21.152], [8.789, 4.235, 23.161], [4.975, 0.734, 21.636], [7.658, 7.555, 19.054], [9.219, 7.961, 17.844], [1.097, 4.237, 23.116], [8.394, 2.233, 18.835], [9.114, 5.987, 21.352], [4.273, 9.351, 14.598], [5.942, 4.764, 11.89], [7.238, 0.667, 12.539], [7.616, 9.101, 14.534], [0.654, 8.496, 12.416], [6.947, 5.261, 15.453], [10.285, 1.006, 14.803], [5.221, 7.703, 12.102], [5.754, 6.762, 17.142], [9.814, 6.014, 17.679], [6.135, 7.782, 14.611], [8.464, 2.978, 14.199], [3.479, 6.272, 14.103]]}, "run_times": ["melt and quench of 2 cells with the learned potential PET-MAD, 64 runs (157 atoms): 2,581 to 6,597 s each on 4 vCPUs (AMD EPYC, Intel Xeon).", "r²SCAN relaxation, 125 runs (157 atoms): 120 to 1,118 s each on 16 vCPUs (AMD EPYC, Intel Xeon).", "HSE06 single point, 4 runs (157 atoms): 373 to 488 s each on 16 vCPUs (AMD EPYC)."]}